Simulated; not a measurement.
{"formula": "MgPtSc2O6", "space_group": "R-3", "property": "lattice thermal conductivity", "of": {"temperature_K": 600}, "method": {"name": "the phonons' Boltzmann equation with three-phonon, four-phonon and isotope scattering, and wave-like tunnelling between branches, on forces from r²SCAN", "program": "The DFT code, phono3py 4.13 and FourPhonon 1.3, with our own scripts for the force constants", "known_error": "In our test of r²SCAN near 300 K on 44 crystals that are bonded in three dimensions, it lay typically 13% above single crystals' measured values and 50% above polycrystals', and one in ten was off by a factor of 2."}, "notes": ["The crystal is taken as perfectly ordered, and any mixing of its elements on one kind of site, as in a solid solution, would usually lower the conductivity, and greatly if their masses differ widely.", "The conductivity is a mean over directions, for the perfect lattice as it is at 0 K, whether or not that survives to this temperature.", "The force constants were fitted to the forces in 142 randomly displaced supercells, with Born charges found by perturbation theory with r²SCAN.", "The strongest bonds set the cubic forces' share, which says little of a loosely held atom.", "The carriers' medians are weighted by the heat that each mode carries, and that of the free path needn't be the product of the other two. These medians follow whichever modes still carry the heat, so more scattering can raise them.", "Branches are counted from the lowest at each wavevector.", "The phonons' mesh has 1,089 wavevectors, and a listed mode's share of the heat is that of all its equivalent wavevectors together. The modes nearest Γ also stand for the longer waves that the mesh misses, so their shares, and those of the lowest frequencies, depend on the mesh.", "Tunnelling between branches is in the conductivity, and is left out of the shares of the heat and of the medians.", "Wavevectors q are in the reciprocal axes of the conventional cell.", "The values leave out spin–orbit coupling.", "The remaining notes are on the crystal's structure and ground state.", "In our tests on compounds of Rh, Ir, Pd, Pt or Au with oxygen or a halogen, the gap in r²SCAN was typically 30 to 50% narrower than HSE06's, which may itself be too wide."], "structure": {"cell": {"a": 5.329, "c": 13.891}, "sites": [["Mg", "3a", 0, 0, 0], ["Pt", "3b", 0, 0, 0.5], ["Sc", "6c", 0, 0, 0.2925], ["O", "18f", 0.0251, 0.3049, 0.5919]], "relaxed_in": "r²SCAN", "starting_structure": "a calculated one from the Alexandria database"}, "values": {"conductivity_W_per_m_K": 6.0, "conductivity_by_axis_W_per_m_K": {"a": 5.7, "b": 5.7, "c": 6.4}, "isotopically_pure_conductivity_W_per_m_K": 6.0, "conductivity_in_100_nm_grains_W_per_m_K": 4.6, "conductivity_by_axis_within_one_100_nm_grain_W_per_m_K": {"a": 4.3, "b": 4.3, "c": 5.0}, "frequency_below_which_heat_is_carried_in_100_nm_grains_cm-1": {"50%": 97, "90%": 289}, "percent_of_heat_by_the_lowest_three_branches_in_100_nm_grains": 73, "lattice_thermal_diffusivity_mm2_per_s": 1.8, "isochoric_heat_capacity_MJ_per_m3_K": 3.35, "heat_carriers": {"median_free_path_nm": 20, "median_speed_km_per_s": 3.4, "median_lifetime_ps": 5.6, "percent_of_heat_capacity_that_carries_half_the_heat": 1.0}, "frequency_below_which_heat_is_carried_cm-1": {"50%": 80, "90%": 254}, "percent_of_heat_by_frequency_cm-1": {"0 to 50": 30, "50 to 100": 33, "100 to 150": 17, "150 to 200": 5, "200 to 250": 5, "250 to 300": 3, "300 to 350": 1, "350 to 400": 1, "over 400": 4}, "percent_of_heat_by_branch": {"1": 26, "2": 32, "3": 23, "4": 3, "5": 2, "6": 2, "7 to 30": 13}, "modes_that_carry_the_most_heat": [{"branch": 3, "at": "q = (1/11, 0, 0)", "equivalent_wavevectors": 6, "frequency_cm-1": 45, "speed_km_per_s": 6.7, "lifetime_ps": 22, "percent_of_heat": 5.8}, {"branch": 2, "at": "q = (1/11, 0, 0)", "equivalent_wavevectors": 6, "frequency_cm-1": 25, "speed_km_per_s": 3.8, "lifetime_ps": 45, "percent_of_heat": 3.8}, {"branch": 2, "at": "q = (0, 1/11, 1/3)", "equivalent_wavevectors": 6, "frequency_cm-1": 38, "speed_km_per_s": 3.7, "lifetime_ps": 32, "percent_of_heat": 2.7}, {"branch": 1, "at": "q = (0, 1/11, 1/3)", "equivalent_wavevectors": 6, "frequency_cm-1": 36, "speed_km_per_s": 3.6, "lifetime_ps": 31, "percent_of_heat": 2.5}, {"branch": 1, "at": "q = (1/11, 0, 0)", "equivalent_wavevectors": 6, "frequency_cm-1": 22, "speed_km_per_s": 3.3, "lifetime_ps": 36, "percent_of_heat": 2.4}, {"branch": 2, "at": "q = (1/11, 0, 1/3)", "equivalent_wavevectors": 6, "frequency_cm-1": 37, "speed_km_per_s": 3.6, "lifetime_ps": 28, "percent_of_heat": 2.3}, {"branch": 3, "at": "q = (1/11, 0, 1/3)", "equivalent_wavevectors": 6, "frequency_cm-1": 63, "speed_km_per_s": 5.9, "lifetime_ps": 8.4, "percent_of_heat": 1.8}, {"branch": 3, "at": "q = (0, 0, 1/3)", "equivalent_wavevectors": 2, "frequency_cm-1": 46, "speed_km_per_s": 5.7, "lifetime_ps": 18, "percent_of_heat": 1.6}], "heat_capacity_weighted_anharmonic_linewidth_percent_of_frequency": 3.1, "cubic_forces_at_classical_thermal_displacements_percent_of_harmonic": 20, "four_phonon_percent_of_heat_carrying_phonons_scattering": 6, "tunnelling_percent_of_conductivity": 10}, "ground_state": {"method": "r²SCAN", "program": "dft", "energy_above_hull_meV_per_atom": 105, "magnetic_order": "none"}, "notes_on_the_results": {"notes": ["The conductivity would be 6% higher without four-phonon scattering, and unchanged in the relaxation-time approximation.", "Our own correction for the longest sound waves, which phono3py's mesh samples poorly, gives 11% of the conductivity.", "The grains' walls are taken to scatter every phonon. The conductivity in grains includes 0.57 W/(m K) of tunnelling, which was calculated again with the walls' scattering added to the modes' widths. The values by axis within one grain include tunnelling.", "Tunnelling isn't calculated again for the mean values without four-phonon scattering and with one isotope of each element, but is held at 0.57 W/(m K).", "By the fitted force constants, the lowest optical mode at Γ is 222 cm⁻¹, moving the atoms mostly perpendicular to c, with 52% of its kinetic energy on Sc and 35% on Pt; and the lowest mode of the waves that double the cell, at q = (1/2, 0, 1/2), is 89 cm⁻¹, moving the atoms mostly along c, with 49% of its kinetic energy on Pt, 30% on Sc and 21% on O. A mode can be low because its atoms are heavy, so these shares needn't show which atom is held most loosely.", "A separate calculation of its harmonic spectrum, by frozen waves, found no imaginary mode at its own wavevectors."]}, "run_times": {"this_property": ["Drawing of randomly displaced supercells: 2 s on 4 vCPUs (AMD EPYC).", "r²SCAN single point, 144 runs: from 13 s (30 atoms, 9 k-points) to 38 s (40 atoms, 12 k-points) on 4 vCPUs (Intel Xeon), summing to 64 min.", "r²SCAN single point, 2 runs (50 atoms, 12 k-points): 12 to 17 s each on 16 vCPUs (Intel Xeon).", "r²SCAN DFPT permittivity and Born charges with their ground state (10 atoms, 5×5×5 k-mesh, further k-points of its own for the field's response): 6 s on 16 vCPUs (AMD EPYC).", "phono3py and FourPhonon, phonon Boltzmann transport with three-phonon scattering and randomly sampled four-phonon processes, after a fit of force constants to given forces (10 atoms, 1,089 three-phonon q-points): 4.0 min on 16 vCPUs (Intel Xeon).", "Together these used 5.5 vCPU-hours."]}}